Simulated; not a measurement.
{"formula": "Sr3Au2In", "space_group": "P4/mmm", "property": "relaxed structure and formation energy", "method": {"name": "r²SCAN", "program": "dft", "known_error": "On alloys and other crystals with few anions or none in our tests, it missed measured formation enthalpies by 0.05 eV per atom and volumes by 1.5% on average. Its competing phases and elements may have used any of our builds. Put on one zero, their energies agreed within 0.13 meV per atom in nine of ten, but about one magnetic run in fifty ended in another state."}, "notes": ["A learned potential took the relaxation's first steps, and DFT finished it. No distortion of lower symmetry was looked for, except any that an order of spins or orbitals brings, so the crystal may be unstable against one.", "The values with spin–orbit coupling rest on a further run, with no atom moved. All the others leave it out.", "The hull is built from a list of measured and predicted phases of these elements, in the same method. Most of those were relaxed by a learned potential and then loosely by DFT, which in a few left the potential's cell as it was.", "In our tests the cohesive energies of 22 transition metals missed by 0.4 eV per atom on average, and a compound carries its elements' errors in proportion.", "The states at the Fermi level are averaged over about 0.1 eV.", "A label such as Sr1 counts that element's sites, in the structure's order.", "The formation energy is relative to fcc Sr (ferromagnetic in r²SCAN, unlike the real metal; the moments lower that metal by about 8 meV per Sr atom), fcc Au and tetragonal In.", "Our list of phases has no other structure of this formula, so none was compared."], "values": {"formation_energy_eV_per_atom": -0.682, "energy_above_hull_meV_per_atom": 54, "cohesive_energy_eV_per_atom": 3.12, "band_gap_eV": 0.0, "states_at_fermi_level_per_eV_per_atom": 0.57, "unenhanced_sommerfeld_coefficient_mJ_per_K2_per_mol_of_atoms": 1.35, "density_g_per_cm3": 7.25, "volume_Å3_per_atom": 29.46, "magnetic_order": "none", "formation_energy_with_spin_orbit_eV_per_atom": -0.676, "band_gap_with_spin_orbit_eV": 0.0, "states_at_fermi_level_with_spin_orbit_per_eV_per_atom": 0.64, "dimensions_of_bonding": 3, "is_polar": false, "nearest_neighbours_Å": {"Sr–Au": 3.3, "Sr–In": 3.51}, "neighbours": {"Sr1": "8 Au at 3.32 Å and 6 Sr (4 at 3.82 and 2 at 3.83 Å)", "Sr2": "4 Au at 3.30 Å, 4 In at 3.51 Å and 5 Sr (4 at 3.82 and 1 at 3.83 Å)", "Au": "8 Sr (4 at 3.30 and 4 at 3.32 Å) [cube]", "In": "8 Sr at 3.51 Å"}, "shortest_distances_of_other_pairs_Å": {"Au–Au": 3.82, "In–In": 3.82}, "lowest_mixture_of_other_formulas": [{"formula": "SrAu", "space_group": "P2_1/m", "share_of_atoms": 0.667, "formation_energy_eV_per_atom": -0.822, "structure_is_from": "the Materials Project"}, {"formula": "SrIn", "space_group": "Fdd2", "share_of_atoms": 0.333, "formation_energy_eV_per_atom": -0.564, "structure_is_from": "the Materials Project"}], "energy_above_that_mixture_meV_per_atom": 54}, "structure": {"cell": {"a": 3.815, "c": 12.142}, "sites": [["Sr", "1a", 0, 0, 0], ["Sr", "2g", 0, 0, 0.3152], ["Au", "2h", 0.5, 0.5, 0.1588], ["In", "1d", 0.5, 0.5, 0.5]], "relaxed_in": "r²SCAN", "before_relaxation": {"source": "a calculated one from the Alexandria database", "space_group": "P4/mmm", "cell": {"a": 3.849, "c": 12.227}, "sites": [["Sr", "1a", 0, 0, 0], ["Sr", "2g", 0, 0, 0.3142], ["Au", "2h", 0.5, 0.5, 0.1591], ["In", "1d", 0.5, 0.5, 0.5]]}}, "notes_on_the_results": {"notes": ["No lower state came from starting with parallel spins."]}, "run_times": {"relaxation_and_ground_state": ["The learned potential PET-MAD, first guess at the structure, which DFT may not use (6 atoms): 16 s on 4 vCPUs (AMD EPYC).", "r²SCAN single point, 5 runs (6 atoms): from 9 s (243 k-points, light settings) to 14 s (486 k-points) on 4 vCPUs, summing to 53 s.", "r²SCAN relaxation (6 atoms, 200 k-points, 5 steps): 14 s on 4 vCPUs (AMD EPYC).", "r²SCAN relaxation (6 atoms, 486 k-points, 4 steps): 7 s on 16 vCPUs (AMD EPYC).", "r²SCAN single point with band energies (6 atoms, 256 k-points, bands at 126 k-points): 11 s on 4 vCPUs (AMD EPYC).", "r²SCAN single point with density of states (6 atoms, 128 k-points, 1,024-point k-mesh for the density of states): 17 s on 4 vCPUs (AMD EPYC).", "r²SCAN+SOC single point with density of states (6 atoms, 128 k-points, 1,024-point k-mesh for the density of states): 13 s on 16 vCPUs (AMD EPYC).", "Together these used 13 vCPU-minutes."]}}